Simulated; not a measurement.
{"formula": "Ta3FeRu2", "space_group": "P4/mmm", "property": "Mössbauer parameters", "of": {"nucleus": "99Ru"}, "method": {"name": "r²SCAN", "program": "dft", "known_error": "In our tests its isomer shifts missed 11 measured ones by 0.06 mm/s on average, of a range of 1.9."}, "notes": ["The parameters are for atoms at rest. Velocities are for the γ ray of 89.4 keV. The coupling is eQVzz, for the excited level's tabulated quadrupole moment Q of +231 mb (Stone, IAEA, INDC(NDS)-0833, 2021).", "The hyperfine field rests on the calculated magnetic order, leaves out its orbital and dipolar parts, which can be as large, and isn't given as a value. In our tests on two oxides, with parallel spins, it was 0.9 and 2.9 times the measured one.", "The isomer shift is against Ru metal, from the density at the nucleus by a straight line that is fitted to the measured shifts of 11 sites. Four of those are complex ions, which we calculated in salts of our own choice. We haven't compared this nucleus's calculated couplings with measured ones.", "Spin–orbit coupling is left out, which can move the gradients at and beside Ta. In our tests it moved some heavy elements' by next to nothing, and Bi's in Bi₂Se₃ by over half.", "The gradients are those of the magnetic state, whose order, uneven filling of the orbitals or slight distortion can give a site a gradient or an asymmetry that the structure's symmetry forbids.", "The remaining notes are on the crystal's structure and ground state.", "r²SCAN puts the magnetic metals Cr, Fe and Co too low in energy beside many of their compounds, so one that has been made can seem unstable, most of all where that element is among its competing phases.", "r²SCAN can give a metal moments that are too large, or that the real one lacks, and can choose the wrong order."], "structure": {"cell": {"a": 3.1, "c": 9.572}, "sites": [["Ta", "1a", 0, 0, 0], ["Ta", "2g", 0, 0, 0.3428], ["Fe", "1d", 0.5, 0.5, 0.5], ["Ru", "2h", 0.5, 0.5, 0.1649]], "relaxed_in": "r²SCAN", "starting_structure": "a calculated one from the Alexandria database"}, "values": {"sites": {"Ru": {"isomer_shift_mm_per_s": 0.02, "quadrupole_coupling_mm_per_s": -0.09, "Vzz_1e21_V_per_m2": -1.15, "asymmetry": 0, "Vzz_axis": "along c", "contact_hyperfine_field_T": null}}}, "ground_state": {"method": "r²SCAN", "program": "dft", "energy_above_hull_meV_per_atom": 32, "magnetic_order": "antiferromagnetic"}, "notes_on_the_results": {"notes": ["At Ru the calculation gives a contact hyperfine field of size 4.7 T.", "By Löwdin's projections, Ru's d orbitals hold 7.33 electrons, and dxy + dx²−y² − (dxz + dyz)/2 − dz² is +0.02, with z along the axis of Vzz. These counts move charge from anions to cations, so they compare only between sites with like neighbours, and to about 0.03 electron. A positive imbalance makes Vzz more positive, but uneven p orbitals, which aren't counted, often outweigh it."]}, "run_times": {"this_property": ["r²SCAN single point with electric field gradients, 2 runs (12 atoms, spin-polarised): 20 s (484 k-points) and 48 s (1,024 k-points) on 16 vCPUs (Intel Xeon).", "r²SCAN single point (12 atoms, 512 k-points, spin-polarised): 36 s on 16 vCPUs (Intel Xeon).", "Together these used 28 vCPU-minutes."]}}